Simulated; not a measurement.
{"formula": "TiRh3", "space_group": "Pm-3m", "property": "sound speeds, the Debye temperature, and rough estimates of the thermal conductivity", "method": {"name": "Christoffel's equation for sound, starting from the crystal as relaxed in MS2", "program": "VASP 6.6.1", "run_in": "MS2", "by_quantity": ["Debye temperature, longitudinal speed of sound, transverse speed of sound: MS2, from the elastic constants"], "in_general": "The elastic constants, from strained cells in the ground state's own method, give the speeds and the Debye temperature. Cahill's model gives the conductivity of a glass, and Slack's formula a rough one for the crystal, with no scattering calculated and the anharmonicity guessed from Poisson's ratio. In our test on 51 measured crystals, with r²SCAN's elastic constants, Slack's was typically off by a factor of 2.6, either way. The ground state's own program gives the stresses. Our own scripts fit the elastic constants to them, and apply the published formulas."}, "values": {"longitudinal_sound_speed_of_a_polycrystal_in_km/s": 6.56, "shear_sound_speed_of_a_polycrystal_in_km/s": 3.75, "Debye_mean_of_the_sound_speeds_in_km/s": 4.14, "highest_sound_speed_in_any_direction_in_km/s": 6.94, "lowest_sound_speed_in_any_direction_in_km/s": 3.13, "acoustic_impedance_of_a_polycrystal_in_MRayl": 70.3, "Debye_temperature_from_the_elastic_constants_in_K": 513, "least_lattice_thermal_conductivity_at_300_K_by_Cahill's_model_in_W/(m_K)": 1.14, "lattice_thermal_conductivity_at_300_K_by_Slack's_formula_in_W/(m_K)": null}, "structure": {"cell": {"a": 3.809}, "sites": [["Ti", "1a", 0, 0, 0], ["Rh", "3c", 0, 0.5, 0.5]], "relaxed_in": "MS2", "starting_structure": "a measured one from the Crystallography Open Database"}, "notes_on_the_results": {"notes": ["Sound, from the elastic constants by VASP's MS2: in a polycrystal 6.56 km/s lengthwise and 3.75 in shear, from a bulk modulus of 261 GPa, a shear modulus of 150 GPa and a density of 10.71 g/cm³. Its acoustic impedance is 70.3 MRayl.", "The three waves' speeds in km/s are 6.12, 4.23 and 4.23 along a. Over all directions they range from 3.13 to 6.94.", "Debye temperature: 513 K, from a mean speed of 4.14 km/s, which is over the single crystal's directions and weights the slowest waves most.", "Cahill's model gives 1.14 W/(m K) at 300 K for the conductivity that its lattice would have as a glass, which is roughly the least that it could have.", "In MS2 it is a metal, whose electrons carry and scatter heat, so Slack's estimate is left out."]}, "run_times": {"this_calculation": ["The learned potential PET-OMat, finite-difference Hessian to precondition DFT's relaxation, 2 runs (4 atoms): 1 s each on 4 vCPUs (AMD EPYC).", "VASP, MS2 relaxation in a fixed cell for the elastic constants, 2 runs (4 atoms, 19×19×19 k-mesh, 1 step): 6.5 to 17 min each on 32 vCPUs (AMD EPYC).", "Together these used 12 vCPU-hours."]}}